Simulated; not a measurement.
{"formula": "Li5CrI8", "space_group": "Cmmm", "property": "band gap", "method": {"name": "HSE06, without phonons or spin–orbit coupling, but for the values that name the coupling", "program": "dft", "known_error": "In our tests on 44 magnetic insulators of 3d metals, HSE06 missed the measured gap, mostly an edge of absorption, by 0.7 eV on average, and was usually too wide."}, "notes": ["The least direct gap is taken within one spin.", "HSE06's band edges were sought on its k-mesh, at points where the ground state's bands lie at or near their edges, and where its own levels pointed to a narrower gap. So a place that symmetry doesn't fix is usually taken from those bands, and is only rough.", "That is with the moments along c, and is only an estimate, since a magnet's band edges may be other states in the two methods.", "Coordinates of k are in the reciprocal axes of the conventional cell.", "The remaining notes are on the crystal's structure and ground state.", "r²SCAN+U+rVV10 can choose the wrong magnetic order, or give one to a crystal that really has none."], "caution": "The crystal's structure or ground state is in some doubt; see the notes after the results.", "structure": {"cell": {"a": 8.375, "b": 11.668, "c": 8.351}, "sites": [["Li", "2a", 0, 0, 0], ["Li", "8m", 0.25, 0.25, 0.2358], ["Cr", "2d", 0, 0, 0.5], ["I", "4i", 0, 0.258, 0], ["I", "4j", 0, 0.237, 0.5], ["I", "8o", 0.2353, 0, 0.267]], "relaxed_in": "r²SCAN+U+rVV10 (U = 1 eV on Cr)", "starting_structure": "a calculated one, made by putting other elements into a structure from the Materials Project or the Crystallography Open Database and relaxing it with the learned potential PET-OMat"}, "values": {"band_gap_eV": 2.05, "gap_type": "indirect", "valence_top_at": "Γ", "conduction_bottom_at": "zone-boundary point k = (0.5, 0.5, 0.5)", "least_direct_gap_eV": 2.23, "least_direct_gap_at": "near k = (0.13, 0.25, 0.04)", "band_gap_with_spin_orbit_eV": 1.73, "sizes_of_the_largest_moments_within_atomic_spheres_μB": {"Cr": 3.21}}, "ground_state": {"method": "r²SCAN+U+rVV10", "program": "dft", "energy_above_hull_meV_per_atom": 5, "band_gap_eV": 1.42, "band_gap_with_spin_orbit_eV": 1.1, "magnetic_order": "ferromagnetic", "kind_of_order_is_decided_in_this_method": false}, "notes_on_the_results": {"notes": ["Both edges belong to the majority spin.", "The gap with spin–orbit coupling is HSE06's, less the 0.32 eV that the coupling takes from the gap in r²SCAN+U+rVV10 on this structure.", "The remaining notes are on the crystal's structure and ground state.", "The magnetic order is undecided, since the lowest states are too close to rank with confidence.", "The gap depends on the order: in r²SCAN+U+rVV10 and on the same k-points, another state, with opposed spins and no net moment, has a gap that is 0.11 eV wider."]}, "run_times": {"this_property": ["HSE06 single point with band energies (14 atoms, 3×3×3 k-mesh, bands at 9 k-points, spin-polarised): 40 s on 16 vCPUs (Intel Xeon)."]}}